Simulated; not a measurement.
{"material": "amorphous Zr₀.₇La₀.₃O₁.₁₃N₀.₄₈ on monolayer MoS₂", "family": "amorphous insulators on monolayer channels", "design": {"channel": "MoS2", "host": "Zr", "guest": "La", "share": 0.3, "nitrogen": 0.3}, "what": "one periodic stack of amorphous Zr₀.₇La₀.₃O₁.₁₃N₀.₄₈ and monolayer MoS₂, with two interfaces", "formula": "La12Mo12Zr28H8N20O48S24", "method": "A stack is periodic, with one perfect trigonal prismatic sheet of 12 formula units between the two faces of a film of the insulator. The film was melted and quenched alone by the learned potential PET-MAD, with every mass set to 25 u, and four hydrogens on each face, which extra anions balance (two H₂O in an oxide). Restraints kept it within 21 Å, the anions apart, and each hydrogen on an anion near its face. That potential, with D3's dispersion, laid the sheet on the film and set the stack's height. Then r²SCAN+rVV10 relaxed its atoms for up to about eight steps at Γ, and r²SCAN at one other k-point lined up the sheet and the film's middle by the potentials at their atoms. The insulator's edges are medians over 6 cells of the glass alone, which PET-MAD quenched and r²SCAN relaxed. They are from PBE0 with 1/ε∞ of exact exchange, in one snapshot of PET-MAD's zero-point and 300 K vibrations. The sheet is cut from the 2H crystal, as r²SCAN+rVV10 relaxes that. Its edges are the free sheet's in HSE06, each moved as spin–orbit coupling moves r²SCAN's. The code is our DFT code, but for the crystal, the spin–orbit shifts and the glass's ε∞, which are VASP's.", "check_against_measurements": {"summary": "This method failed its check, against 20 barriers for holes by photoemission on MoS₂ and WS₂ of one or more layers. A change of insulator was 1.31 eV off (root mean square), where 0.5 was allowed and predicting no change gives 1.28. The values were 1.0 eV off, and the worst, one each of TiO₂ and ZnO, 2.5 eV. Three changes of channel on silica were 0.95 eV off, against 0.57. Six conduction edges by internal photoemission were from 0.4 eV too low to 1.4 eV too high. These figures are from before hydrogen was tethered to the anions in the melt. The channel's gap, which the barrier for electrons subtracts, is unchecked, as are the density, the permittivity and the bonds.", "properties": {}}, "caveats": ["The barriers rest on the dipoles of the film's faces, which the potential and the assumed amount of hydrogen set, and the standard errors leave that out. The potential feels no long-range field, and nothing keeps a film unpolarised. So a stack's barriers are for the film's middle, between faces whose own can differ by 2 eV. An insulator that is grown on a sheet may meet it quite differently, and its screening of the sheet's gap isn't included.", "A stack has a gap if r²SCAN gives it over 0.3 eV at its one k-point. The others are averaged in, and the mean is unsound if they are the majority.", "By our own rule, a cell is partly crystallised if its cations' strongest Bragg peak is over half a perfect crystal's. Glassy ones have 0.15 to 0.4 of it, and some lie between.", "The hybrid's gaps of these glasses can miss those of real films by about 2 eV either way. Silica's is 9.9 eV against a measured 8.9 (Afanas'ev and Stesmans, 2000).", "The quick quench leaves defects in some films, such as molecules of water, or silicon with under four anions."], "against_photoemission": "This very pair wasn't compared. In the check's ZrO₂ on monolayer MoS₂, the barrier for holes is 1.51 eV below one group's measured value. In the check's ZrO₂ on multilayer MoS₂, the barrier for holes is 0.23 eV above one group's measured value. Those two groups' measurements conflict by about 1.7 eV, once the calculated change with thickness is allowed for. Nitrogen moves the valence edge, and this design may miss by another amount.", "this_stack": {"electron_barrier_ev": 2.506, "hole_barrier_ev": -0.712, "r2scan_gap_at_one_k_point_ev": 0.602}, "mean_of_all_stacks": {"electron_barrier_ev": 2.581, "hole_barrier_ev": -0.789, "percent_with_a_gap": 93.75}, "partly_crystallised": false, "strongest_bragg_peak_of_the_cations": 0.258, "closest_pair_across_without_hydrogen": {"atoms": "S–O", "angstrom": 2.75}, "hydrogens_on_no_anion": 0, "oxygens_with_two_or_more_hydrogens": 0, "quench_ps": 14.4, "structure_from_learned_potential": {"lattice_angstrom": [[11.0, 0.0, 0.0], [-5.5, 9.526, 0.0], [0.0, 0.0, 23.41]], "sites_fractional": [["Mo", 0.1919, 0.6656, 0.0677], ["S", 0.8564, 0.3292, 0.001], ["S", 0.8553, 0.3322, 0.1341], ["Mo", 0.3599, 0.999, 0.0689], ["S", 0.0243, 0.6649, 0.0008], ["S", 0.022, 0.6672, 0.1312], ["Mo", 0.1905, 0.1652, 0.0684], ["S", 0.856, 0.8314, 0.999], ["S", 0.851, 0.8266, 0.1299], ["Mo", 0.3582, 0.4986, 0.0682], ["S", 0.0243, 0.1644, 0.001], ["S", 0.0207, 0.162, 0.1336], ["Mo", 0.5237, 0.8317, 0.067], ["S", 0.1902, 0.4966, 0.0029], ["S", 0.1903, 0.4983, 0.1348], ["Mo", 0.5236, 0.3311, 0.0675], ["S", 0.1964, 0.0019, 0.0032], ["S", 0.1902, 0.997, 0.1339], ["Mo", 0.6875, 0.6629, 0.0649], ["S", 0.3561, 0.3313, 0.0019], ["S", 0.3579, 0.3321, 0.1347], ["Mo", 0.8545, 0.9967, 0.0662], ["S", 0.5212, 0.6647, 1.0], ["S", 0.5256, 0.6662, 0.1334], ["Mo", 0.6895, 0.1638, 0.0678], ["S", 0.3567, 0.8323, 0.0012], ["S", 0.3581, 0.8313, 0.1344], ["Mo", 0.8542, 0.4965, 0.0663], ["S", 0.5237, 0.1637, 0.0014], ["S", 0.5256, 0.1668, 0.1352], ["Mo", 0.023, 0.8333, 0.0659], ["S", 0.6881, 0.4956, 0.999], ["S", 0.6903, 0.5004, 0.1326], ["Mo", 0.0222, 0.3297, 0.0684], ["S", 0.6887, 0.9986, 0.0005], ["S", 0.6898, 0.9972, 0.1337], ["N", 0.9105, 0.7103, 0.3404], ["O", 0.3157, 0.7056, 0.4826], ["Zr", 0.2555, 0.2624, 0.3776], ["O", 0.5919, 0.6626, 0.2994], ["Zr", 0.353, 0.1493, 0.4913], ["Zr", 0.7054, 0.5838, 0.3472], ["O", 0.9164, 0.3917, 0.6763], ["Zr", 0.0202, 0.6262, 0.6662], ["Zr", 0.6906, 0.9301, 0.7909], ["La", 0.4851, 0.6389, 0.7045], ["N", 0.9674, 0.8046, 0.6672], ["N", 0.7828, 0.5344, 0.6984], ["O", 0.0244, 0.2921, 0.2601], ["O", 0.6107, 0.0302, 0.8437], ["O", 0.3763, 0.0343, 0.2747], ["La", 0.3917, 0.9757, 0.6222], ["O", 0.3795, 0.5299, 0.868], ["O", 0.3164, 0.2573, 0.5585], ["N", 0.7757, 0.4947, 0.4209], ["N", 0.0482, 0.9493, 0.7789], ["Zr", 0.348, 0.8765, 0.4404], ["N", 0.8942, 0.1571, 0.6213], ["N", 0.2777, 0.4636, 0.3943], ["Zr", 0.7717, 0.6539, 0.6291], ["O", 0.8005, 0.3454, 0.549], ["O", 0.6951, 0.8899, 0.507], ["La", 0.4388, 0.092, 0.8103], ["La", 0.5104, 0.9222, 0.2885], ["Zr", 0.9751, 0.241, 0.7052], ["Zr", 0.1754, 0.0504, 0.7065], ["O", 0.4242, 0.5611, 0.5177], ["N", 0.4385, 0.2532, 0.3939], ["O", 0.0248, 0.5469, 0.4775], ["O", 0.8198, 0.9597, 0.8569], ["O", 0.7977, 0.2261, 0.444], ["Zr", 0.8928, 0.7545, 0.751], ["O", 0.7058, 0.7569, 0.7649], ["O", 0.6899, 0.788, 0.6384], ["La", 0.8397, 0.341, 0.2877], ["O", 0.1418, 0.2516, 0.8352], ["N", 0.6434, 0.3257, 0.7829], ["O", 0.544, 0.4903, 0.6384], ["Zr", 0.2731, 0.7615, 0.748], ["O", 0.8359, 0.6009, 0.8244], ["La", 0.5845, 0.4882, 0.8444], ["N", 0.971, 0.6427, 0.581], ["O", 0.6199, 0.6475, 0.419], ["Zr", 0.497, 0.4501, 0.5523], ["Zr", 0.7642, 0.7647, 0.4774], ["Zr", 0.1065, 0.1818, 0.5917], ["O", 0.8647, 0.9126, 0.4151], ["Zr", 0.4264, 0.6358, 0.4327], ["N", 0.9764, 0.9361, 0.2421], ["O", 0.6195, 0.0275, 0.5964], ["O", 0.4408, 0.2547, 0.8763], ["O", 0.5556, 0.3342, 0.5044], ["La", 0.723, 0.014, 0.405], ["O", 0.4945, 0.077, 0.4612], ["N", 0.1775, 0.8321, 0.391], ["Zr", 0.5571, 0.3574, 0.7091], ["O", 0.4998, 0.8414, 0.7472], ["O", 0.3058, 0.95, 0.7159], ["Zr", 0.0243, 0.0437, 0.8497], ["O", 0.2891, 0.8449, 0.8276], ["O", 0.3263, 0.303, 0.2967], ["La", 0.187, 0.5824, 0.5564], ["N", 0.63, 0.1825, 0.3415], ["O", 0.9823, 0.3599, 0.7811], ["Zr", 0.064, 0.8609, 0.5631], ["Zr", 0.9809, 0.1088, 0.2937], ["O", 0.3645, 0.1967, 0.7367], ["Zr", 0.9942, 0.6229, 0.3968], ["N", 0.1358, 0.2143, 0.679], ["N", 0.4777, 0.8296, 0.3902], ["La", 0.2171, 0.5124, 0.2946], ["O", 0.0186, 0.4738, 0.3576], ["N", 0.2363, 0.7035, 0.6519], ["O", 0.2711, 0.5661, 0.7588], ["O", 0.7783, 0.0342, 0.3035], ["Zr", 0.1775, 0.4427, 0.8251], ["O", 0.1244, 0.0478, 0.3362], ["O", 0.1926, 0.0292, 0.6203], ["Zr", 0.834, 0.5205, 0.5112], ["Zr", 0.7564, 0.2402, 0.6173], ["O", 0.0896, 0.9466, 0.8981], ["La", 0.0762, 0.748, 0.8668], ["O", 0.3011, 0.7399, 0.2758], ["O", 0.9604, 0.7744, 0.479], ["N", 0.0497, 0.6662, 0.7559], ["N", 0.1771, 0.1233, 0.4529], ["O", 0.8186, 0.0726, 0.7387], ["O", 0.0207, 0.1994, 0.3723], ["O", 0.6591, 0.4229, 0.2911], ["O", 0.0955, 0.529, 0.8814], ["O", 0.5764, 0.2199, 0.6517], ["La", 0.0364, 0.3413, 0.447], ["N", 0.2596, 0.935, 0.5261], ["Zr", 0.0614, 0.9388, 0.41], ["O", 0.4997, 0.4791, 0.7579], ["Zr", 0.7583, 0.9576, 0.5891], ["O", 0.9548, 0.9736, 0.5607], ["Zr", 0.8534, 0.452, 0.769], ["La", 0.138, 0.8442, 0.2804], ["O", 0.1149, 0.3459, 0.5475], ["N", 0.7166, 0.6126, 0.5431], ["O", 0.0218, 0.5659, 0.2535], ["Zr", 0.6353, 0.2679, 0.4209], ["Zr", 0.4724, 0.2325, 0.3074], ["H", 0.0302, 0.5718, 0.2124], ["H", 0.8764, 0.8529, 0.2425], ["H", 0.9953, 0.9662, 0.2006], ["H", 0.5838, 0.6326, 0.2602], ["H", 0.6627, 0.0629, 0.879], ["H", 0.3682, 0.2356, 0.9043], ["H", 0.0774, 0.4923, 0.9199], ["H", 0.3876, 0.5722, 0.9048]]}, "structure_after_r2scan": {"lattice_angstrom": [[11.0, 0.0, 0.0], [-5.5, 9.526, 0.0], [0.0, 0.0, 23.41]], "sites_fractional": [["Mo", 0.2404, 0.6438, 0.0649], ["S", 0.9057, 0.3091, 0.9976], ["S", 0.9047, 0.3112, 0.1312], ["Mo", 0.4054, 0.9763, 0.0658], ["S", 0.0741, 0.6453, 0.9981], ["S", 0.0728, 0.6453, 0.1297], ["Mo", 0.2391, 0.1431, 0.0646], ["S", 0.9034, 0.808, 0.9966], ["S", 0.9038, 0.8056, 0.1286], ["Mo", 0.4043, 0.476, 0.0658], ["S", 0.0725, 0.1443, 0.9978], ["S", 0.0719, 0.1425, 0.1309], ["Mo", 0.5727, 0.8104, 0.0645], ["S", 0.239, 0.4762, 0.9986], ["S", 0.2379, 0.4769, 0.1328], ["Mo", 0.5712, 0.3092, 0.0647], ["S", 0.2424, 0.9785, 0.998], ["S", 0.2366, 0.9758, 0.1318], ["Mo", 0.7374, 0.6414, 0.0635], ["S", 0.4049, 0.3113, 0.9988], ["S", 0.4051, 0.3089, 0.1321], ["Mo", 0.9048, 0.9754, 0.0635], ["S", 0.5695, 0.6418, 0.9976], ["S", 0.5734, 0.6435, 0.1314], ["Mo", 0.7388, 0.1432, 0.0646], ["S", 0.406, 0.8107, 0.998], ["S", 0.4069, 0.8098, 0.132], ["Mo", 0.9047, 0.4765, 0.0636], ["S", 0.5706, 0.1419, 0.9982], ["S", 0.5728, 0.1436, 0.1321], ["Mo", 0.0725, 0.8117, 0.0633], ["S", 0.7367, 0.4743, 0.9966], ["S", 0.7388, 0.4765, 0.1308], ["Mo", 0.0719, 0.3104, 0.0653], ["S", 0.738, 0.9767, 0.9975], ["S", 0.7395, 0.9766, 0.1312], ["N", 0.9018, 0.7289, 0.3461], ["O", 0.2998, 0.7149, 0.481], ["Zr", 0.244, 0.2799, 0.3766], ["O", 0.5658, 0.6535, 0.304], ["Zr", 0.3371, 0.1608, 0.4922], ["Zr", 0.6965, 0.5931, 0.3513], ["O", 0.9, 0.3942, 0.6776], ["Zr", 0.0085, 0.6275, 0.6665], ["Zr", 0.6805, 0.93, 0.7954], ["La", 0.4759, 0.6459, 0.7068], ["N", 0.956, 0.8137, 0.6712], ["N", 0.7681, 0.5391, 0.7004], ["O", 0.0125, 0.3018, 0.2572], ["O", 0.5986, 0.0334, 0.8465], ["O", 0.3533, 0.0479, 0.269], ["La", 0.3801, 0.986, 0.6217], ["O", 0.3724, 0.5417, 0.8675], ["O", 0.3049, 0.2654, 0.5592], ["N", 0.7642, 0.504, 0.4221], ["N", 0.0413, 0.9501, 0.7844], ["Zr", 0.3383, 0.8907, 0.4419], ["N", 0.8806, 0.1607, 0.6225], ["N", 0.268, 0.4784, 0.3957], ["Zr", 0.7619, 0.6605, 0.6306], ["O", 0.7834, 0.3365, 0.5425], ["O", 0.6782, 0.897, 0.5086], ["La", 0.4275, 0.0958, 0.8076], ["La", 0.4893, 0.9404, 0.2927], ["Zr", 0.9584, 0.2393, 0.7056], ["Zr", 0.1589, 0.0506, 0.7071], ["O", 0.4049, 0.5704, 0.5207], ["N", 0.4222, 0.2645, 0.3956], ["O", 0.0104, 0.5567, 0.482], ["O", 0.8126, 0.9672, 0.8626], ["O", 0.7978, 0.2582, 0.4226], ["Zr", 0.8845, 0.7584, 0.7532], ["O", 0.6909, 0.7524, 0.7726], ["O", 0.6776, 0.7939, 0.642], ["La", 0.8247, 0.3368, 0.3091], ["O", 0.1422, 0.2584, 0.8433], ["N", 0.6291, 0.3257, 0.7821], ["O", 0.5307, 0.4974, 0.639], ["Zr", 0.2616, 0.7651, 0.7474], ["O", 0.8252, 0.598, 0.8264], ["La", 0.5737, 0.4942, 0.8416], ["N", 0.949, 0.648, 0.5841], ["O", 0.612, 0.6615, 0.4221], ["Zr", 0.4847, 0.4618, 0.5528], ["Zr", 0.7577, 0.7787, 0.4798], ["Zr", 0.0925, 0.1847, 0.5925], ["O", 0.8538, 0.9302, 0.4179], ["Zr", 0.4179, 0.6494, 0.4335], ["N", 0.9323, 0.9352, 0.2415], ["O", 0.6066, 0.033, 0.5987], ["O", 0.4132, 0.2575, 0.8718], ["O", 0.5454, 0.3468, 0.504], ["La", 0.7052, 0.0234, 0.41], ["O", 0.4915, 0.0894, 0.4654], ["N", 0.1716, 0.852, 0.3913], ["Zr", 0.5433, 0.3619, 0.7071], ["O", 0.4916, 0.8477, 0.7508], ["O", 0.2976, 0.9554, 0.7169], ["Zr", 0.0164, 0.0477, 0.8533], ["O", 0.2768, 0.8449, 0.8287], ["O", 0.3166, 0.3211, 0.2968], ["La", 0.1871, 0.5902, 0.5577], ["N", 0.589, 0.172, 0.3432], ["O", 0.9717, 0.36, 0.7824], ["Zr", 0.0523, 0.8666, 0.5619], ["Zr", 0.9646, 0.1209, 0.2928], ["O", 0.3519, 0.1986, 0.7343], ["Zr", 0.9898, 0.6464, 0.4032], ["N", 0.1203, 0.2155, 0.6808], ["N", 0.4645, 0.8405, 0.3902], ["La", 0.1995, 0.5274, 0.296], ["O", 0.0246, 0.505, 0.3633], ["N", 0.2233, 0.7095, 0.6527], ["O", 0.2594, 0.5708, 0.7594], ["O", 0.7649, 0.0605, 0.3065], ["Zr", 0.1654, 0.4438, 0.8251], ["O", 0.1068, 0.0581, 0.3337], ["O", 0.1759, 0.0339, 0.621], ["Zr", 0.8159, 0.5204, 0.5125], ["Zr", 0.7442, 0.2469, 0.6155], ["O", 0.08, 0.9517, 0.9043], ["La", 0.0653, 0.751, 0.8655], ["O", 0.2771, 0.7518, 0.2716], ["O", 0.9528, 0.7852, 0.4786], ["N", 0.0388, 0.6702, 0.7568], ["N", 0.1639, 0.137, 0.4528], ["O", 0.8156, 0.0665, 0.7434], ["O", 0.0176, 0.2234, 0.3694], ["O", 0.6481, 0.4276, 0.2969], ["O", 0.0846, 0.5288, 0.8829], ["O", 0.5634, 0.2306, 0.6472], ["La", 0.0308, 0.3585, 0.4477], ["N", 0.2492, 0.9468, 0.5264], ["Zr", 0.0488, 0.955, 0.4085], ["O", 0.4799, 0.4757, 0.7569], ["Zr", 0.7424, 0.9599, 0.5912], ["O", 0.9372, 0.975, 0.5604], ["Zr", 0.8384, 0.4512, 0.7687], ["La", 0.117, 0.8508, 0.2803], ["O", 0.1028, 0.351, 0.5503], ["N", 0.7028, 0.6213, 0.5438], ["O", 0.9833, 0.5609, 0.2575], ["Zr", 0.6122, 0.2774, 0.423], ["Zr", 0.456, 0.2409, 0.3078], ["H", 0.9688, 0.5494, 0.2168], ["H", 0.8434, 0.8483, 0.256], ["H", 0.9066, 0.9487, 0.2013], ["H", 0.5275, 0.5926, 0.2712], ["H", 0.6632, 0.0828, 0.8772], ["H", 0.3219, 0.2486, 0.8786], ["H", 0.0202, 0.4637, 0.9107], ["H", 0.3984, 0.632, 0.8842]]}, "definitions": "The barrier for holes is the channel's valence edge less the insulator's, and that for electrons is the insulator's conduction edge less the channel's. By our own rule, the glass's valence edge passes over one filled level for every 20 anions, which in oxides usually puts it 0.2 to 0.7 eV under the highest, and with nitrogen can put it further. Its conduction edge passes over up to as many empty levels that are spread over fewer than ten atoms.", "run_times": ["r²SCAN and HSE06 on the channel in our DFT code, 2 runs (3 to 12 atoms): 8 to 30 s each on 16 vCPUs (AMD EPYC, Intel Xeon).", "melt, quench and vibrations of the glass with PET-MAD, 6 runs (97 atoms): 1,765 to 2,330 s each on 4 vCPUs (AMD EPYC).", "r²SCAN relaxation of the glass in our DFT code, 6 runs (97 atoms): 179 to 598 s each on 16 vCPUs (AMD EPYC).", "levels of the glass in our DFT code, once with HSE06 and twice with dielectric-dependent PBE0, 6 runs (97 atoms): 242 to 508 s each on 16 vCPUs (AMD EPYC, Intel Xeon).", "melt and quench of the film with PET-MAD, 16 runs (116 atoms): 1,036 to 2,234 s each on 4 vCPUs (AMD EPYC, Intel Xeon).", "relaxation of the sheet on the film with PET-MAD and D3, 16 runs (152 atoms): 264 to 747 s each on 4 vCPUs (AMD EPYC, Intel Xeon).", "r²SCAN+rVV10 relaxation of the stack in our DFT code, 16 runs (152 atoms): 82 to 581 s each on 16 vCPUs (AMD EPYC, Intel Xeon)."]}